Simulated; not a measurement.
{"formula": "CaO2", "space_group": "Immm", "property": "Bader charges", "method": {"name": "r²SCAN, with Bader's analysis of the density", "program": "our DFT code", "known_error": "In our tests on over 100 crystals, our DFT code's and VASP's mean charges of an element differed by 0.01 e in the median, and by about 0.3 e at most, in perchlorates, where our DFT code's match a calculation with all the electrons."}, "notes": ["A Bader charge is not an oxidation state: in a salt it's usually smaller, and in an alloy it also counts how the atoms share the space.", "Our own script averages the atoms' charges, and gives any maximum of the density on a bond between two like atoms of a non-metal or metalloid to those atoms.", "The remaining notes are on the crystal's structure and ground state.", "The gap in r²SCAN is typically 20 to 30% too narrow, by our tests."], "values": {"mean_charges_e": {"Ca": 1.61, "O": -0.8}, "mean_basin_volumes_Å3": {"Ca": 11.6, "O": 13.2}}, "structure": {"cell": {"a": 3.995, "b": 4.177, "c": 4.564}, "sites": [["Ca", "2a", 0, 0, 0], ["O", "4h", 0, 0.1785, 0.5]], "relaxed_in": "r²SCAN", "starting_structure": "a calculated one from the Alexandria database"}, "ground_state": {"method": "r²SCAN", "program": "our DFT code", "energy_above_hull_meV_per_atom": 21, "magnetic_order": "none"}, "notes_on_the_results": {"notes": ["The remaining notes are on the crystal's structure and ground state.", "The crystal lies 21 meV per atom above another structure of this formula, one from OQMD in space group C2/c."]}, "run_times": {"this_property": ["Our DFT code, r²SCAN single point with Bader charges (3 atoms, 10×10×10 k-mesh): 3 s on 4 vCPUs (AMD EPYC)."]}}